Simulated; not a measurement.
{"material": "TiAl(101) on Y₂SiO₅(001) (X2 oxyorthosilicate structure)", "family": "metal films on ceramics with which they would react", "design": {"metal": "TiAl(101)", "substrate": "Y2SiO5(001)"}, "interface": "TiAl(101) on Y₂SiO₅(001) (X2 oxyorthosilicate structure)", "metal_structure": "L1₀", "model": "A clean film on a clean face, at 0 K. It is strained to a common cell with at least six of its atoms to a layer, and never to a smaller one or a multiple of that, even where the two lattices match, so it usually meets the face at many different sites. The work of adhesion is the work to part them, or twice the metal's surface energy if that is less. The contact angle follows from it by the Young–Dupré equation.", "method": "r²SCAN+rVV10 with PAW at 450 eV, in the DFT code. The learned potential PET-MAD searched for the face's reconstruction and the film's placing, and DFT relaxed the lowest that it found, with the ceramic's lower half held and the film's outer layers rigid. There is no dipole correction. Each material's crystal and surface energy, and an insulator's band edges, were calculated once beforehand, and aren't among this design's timed runs.", "check_against_measurements": {"summary": "This method failed its check. On 45 pairs that would react, changes in the work of adhesion were 1.3 J/m² from those of liquid drops, mostly read at second hand, where 0.45 was allowed and predicting none gives 0.94. Under half of the large changes had the right sign. The drops' works were divided by 0.78, for temperature. A real drop lies on the products of its reaction, while this film lies on the unreacted crystal. The angle was not scored, and the height and any barrier are unchecked.", "properties": {}}, "warnings": ["The film is perfectly ordered, and none of its elements is let gather at a face. Its contact angle is only formal."], "work_of_adhesion_J_per_m2": 1.19, "work_to_part_J_per_m2": 1.19, "work_to_part_before_sides_relax_J_per_m2": 2.04, "work_to_part_by_PET_MAD_J_per_m2": 0.98, "given_back_as_sides_relax_J_per_m2": {"film": 0.36, "ceramic": 0.49}, "contact_angle_degrees": 115, "metal_surface_energy_J_per_m2": 2.05, "ceramic_surface_energy_mean_of_both_faces_J_per_m2": 1.57, "first_layer_above_highest_ceramic_atom_angstrom": 1.41, "first_layer_to_nearest_ceramic_atom": {"Al–Y": {"least_angstrom": 2.9, "mean_angstrom": 3.45, "film_atoms": 10, "film_atoms_near_the_least": 4, "near_means_within_angstrom": 0.35}, "Al–O": {"least_angstrom": 1.88, "mean_angstrom": 3.11, "film_atoms": 10, "film_atoms_near_the_least": 2, "near_means_within_angstrom": 0.35}, "Al–Si": {"least_angstrom": 3.46, "mean_angstrom": 4.4, "film_atoms": 10, "film_atoms_near_the_least": 2, "near_means_within_angstrom": 0.35}, "Ti–Y": {"least_angstrom": 2.88, "mean_angstrom": 3.5, "film_atoms": 10, "film_atoms_near_the_least": 1, "near_means_within_angstrom": 0.35}, "Ti–O": {"least_angstrom": 1.88, "mean_angstrom": 2.82, "film_atoms": 10, "film_atoms_near_the_least": 5, "near_means_within_angstrom": 0.35}, "Ti–Si": {"least_angstrom": 3.23, "mean_angstrom": 4.4, "film_atoms": 10, "film_atoms_near_the_least": 2, "near_means_within_angstrom": 0.35}}, "in_the_top_angstrom_of_a_cell_of_the_bare_face": "4 O and 1 Y", "area_angstrom2": 144.6, "film_principal_strains": [0.0699, -0.0237], "angle_as_laid_between_film_shortest_in_plane_bond_and_face_shortest_repeat_degrees": 76.9, "k_mesh": [3, 2, 1], "electron_barrier_with_HSE06_edges_eV": 2.48, "ceramic_HSE06_gap_on_its_mesh_eV": 6.59, "barrier_range_over_the_middle_atoms_eV": 0.85, "barrier_definition": "The bulk's HSE06 conduction edge, lined up on the electrostatic potential at the slab's middle atoms, less the slab's r²SCAN+rVV10 Fermi level. The range is the span of those atoms' line-ups. That span is between single sites of a thin, relaxed slab, and isn't the mean's error. In 173 test designs the innermost atoms alone moved the mean by at most about 0.25 eV.", "bulk_HSE06_and_r2SCAN_edges_seconds_on_16_CPUs": 223, "crystals": ["Y₂SiO₅ is indexed in C2/c, with a = 14.403 Å, b = 6.693 Å, c = 10.373 Å, β = 122.2°, as DFT relaxed it. It started from the Crystallography Open Database's entry 1542007, which PET-MAD relaxed first.", "TiAl is indexed in P4/mmm, with a = 2.806 Å, c = 4.057 Å, as DFT relaxed it. It started from the Materials Project's entry mp-1953, which PET-MAD relaxed first."], "structure_relaxed_by_PET_MAD": {"cell_angstrom": [[-5.12, -6.069, 0.0], [13.582, -12.139, 0.0], [0.0, 0.0, 27.881]], "elements": ["Y", "Y", "Y", "O", "O", "O", "O", "O", "O", "O", "O", "O", "Y", "Y", "Y", "O", "O", "O", "O", "O", "O", "Si", "Si", "Si", "Si", "Si", "Si", "O", "O", "O", "O", "O", "O", "Y", "Y", "Y", "O", "O", "O", "O", "O", "O", "O", "O", "O", "Y", "Y", "Y", "Y", "Y", "Y", "O", "O", "O", "O", "O", "O", "O", "O", "O", "Y", "Y", "Y", "O", "O", "O", "O", "O", "O", "Si", "Si", "Si", "Si", "Si", "Si", "O", "O", "O", "O", "O", "O", "Y", "Y", "Y", "O", "O", "O", "O", "O", "O", "O", "O", "O", "Y", "Y", "Y", "Ti", "Ti", "Ti", "Ti", "Ti", "Ti", "Ti", "Ti", "Ti", "Ti", "Al", "Al", "Al", "Al", "Al", "Al", "Al", "Al", "Al", "Al", "Ti", "Ti", "Ti", "Ti", "Ti", "Ti", "Ti", "Ti", "Ti", "Ti", "Al", "Al", "Al", "Al", "Al", "Al", "Al", "Al", "Al", "Al", "Ti", "Ti", "Ti", "Ti", "Ti", "Ti", "Ti", "Ti", "Ti", "Ti", "Al", "Al", "Al", "Al", "Al", "Al", "Al", "Al", "Al", "Al", "Ti", "Ti", "Ti", "Ti", "Ti", "Ti", "Ti", "Ti", "Ti", "Ti", "Al", "Al", "Al", "Al", "Al", "Al", "Al", "Al", "Al", "Al"], "positions_angstrom": [[-3.881, -7.128, 5.669], [6.88, -13.198, 5.669], [4.06, -7.128, 5.669], [1.814, -6.316, 5.5], [12.575, -12.386, 5.5], [4.635, -12.386, 5.5], [2.164, -2.97, 5.752], [7.805, -15.109, 5.752], [4.985, -9.04, 5.752], [4.792, -5.138, 6.25], [-3.149, -5.138, 6.25], [7.612, -11.208, 6.25], [3.616, -10.495, 6.514], [0.795, -4.426, 6.514], [11.556, -10.495, 6.514], [-0.164, -7.99, 6.462], [10.597, -14.059, 6.462], [7.777, -7.99, 6.462], [2.528, -8.464, 6.711], [-0.293, -2.395, 6.711], [5.348, -14.534, 6.711], [1.278, -7.388, 6.63], [12.039, -13.457, 6.63], [4.098, -13.457, 6.63], [5.435, -5.522, 7.696], [-2.506, -5.522, 7.696], [8.255, -11.592, 7.696], [-2.897, -7.14, 7.769], [7.864, -13.209, 7.769], [5.044, -7.14, 7.769], [1.891, -11.301, 7.824], [-0.93, -5.231, 7.824], [9.832, -11.301, 7.824], [-1.562, -9.077, 7.683], [9.199, -15.147, 7.683], [6.379, -9.077, 7.683], [1.5, -6.542, 8.027], [12.261, -12.612, 8.027], [4.32, -12.612, 8.027], [4.325, -9.806, 8.432], [1.505, -3.737, 8.432], [7.146, -15.876, 8.432], [4.541, -4.798, 8.832], [-3.4, -4.798, 8.832], [7.361, -10.867, 8.832], [3.204, -7.774, 9.018], [0.383, -1.705, 9.018], [6.024, -13.844, 9.018], [3.324, -11.345, 9.643], [0.526, -5.252, 9.65], [11.246, -11.331, 9.632], [-0.907, -8.234, 9.631], [9.881, -14.322, 9.61], [7.046, -8.307, 9.701], [2.239, -9.297, 10.423], [-0.586, -3.232, 10.51], [10.132, -9.356, 10.314], [2.347, -6.318, 10.522], [13.072, -12.484, 10.566], [5.021, -12.624, 10.657], [0.152, -9.968, 10.895], [-2.686, -3.895, 10.765], [8.06, -10.064, 10.979], [1.835, -1.783, 10.923], [7.524, -13.982, 10.901], [4.66, -7.866, 10.896], [6.548, -5.934, 10.902], [-1.33, -5.939, 10.973], [9.392, -12.021, 10.901], [-1.7, -7.554, 10.866], [9.099, -13.637, 10.862], [6.245, -7.57, 10.888], [5.248, -11.843, 12.066], [2.563, -5.63, 11.971], [13.327, -11.669, 11.939], [3.935, -10.849, 12.05], [1.214, -4.681, 12.007], [11.95, -10.767, 11.952], [3.94, -4.953, 12.299], [-3.99, -4.885, 12.147], [6.65, -11.165, 12.241], [3.23, -8.755, 12.373], [0.416, -2.652, 12.418], [5.897, -14.858, 12.234], [-0.875, -8.191, 12.122], [10.047, -14.171, 12.096], [7.042, -8.072, 12.235], [1.44, -9.928, 13.168], [-0.819, -4.436, 13.933], [9.385, -10.159, 13.032], [2.129, -6.826, 13.046], [13.029, -12.728, 13.181], [4.81, -13.002, 13.201], [2.342, -12.12, 13.049], [-0.118, -6.337, 12.991], [10.507, -12.218, 13.053], [-4.637, -10.414, 15.537], [-1.045, -14.897, 15.761], [-1.718, -10.072, 15.435], [-7.305, -11.179, 15.352], [2.582, -19.025, 15.561], [1.933, -14.22, 15.585], [-3.853, -15.66, 15.002], [5.358, -18.44, 15.975], [-0.256, -19.535, 15.174], [8.288, -18.084, 15.13], [6.996, -20.505, 15.655], [-2.861, -12.821, 15.209], [-3.368, -7.863, 15.439], [4.333, -21.19, 15.453], [0.783, -16.89, 15.465], [0.009, -12.265, 15.453], [-5.695, -13.497, 15.676], [3.81, -16.336, 14.842], [-2.022, -17.554, 15.774], [6.624, -15.739, 15.449], [8.456, -19.502, 17.717], [-1.612, -11.671, 17.694], [-7.342, -12.814, 17.788], [5.508, -20.108, 17.93], [2.038, -15.84, 17.746], [1.317, -11.023, 17.773], [-4.484, -12.153, 17.784], [4.917, -15.285, 17.641], [-0.868, -16.396, 17.907], [2.675, -20.655, 17.8], [-6.272, -10.096, 17.752], [-2.82, -14.364, 17.724], [-3.3, -9.464, 17.754], [4.448, -22.85, 17.659], [0.854, -18.576, 17.725], [0.291, -13.709, 17.801], [-5.586, -15.018, 17.768], [3.673, -17.984, 17.891], [3.168, -13.152, 17.801], [6.84, -17.288, 17.795], [-4.968, -8.982, 20.073], [-1.405, -13.231, 20.073], [-2.073, -8.375, 20.073], [5.72, -21.728, 20.073], [2.157, -17.479, 20.073], [1.489, -12.624, 20.073], [-4.3, -13.838, 20.073], [5.052, -16.872, 20.073], [-0.737, -18.086, 20.073], [2.825, -22.335, 20.073], [-6.081, -11.713, 20.073], [-2.518, -15.962, 20.073], [-3.186, -11.106, 20.073], [4.606, -24.459, 20.073], [1.044, -20.21, 20.073], [0.376, -15.355, 20.073], [-0.292, -10.499, 20.073], [3.938, -19.604, 20.073], [3.27, -14.748, 20.073], [6.833, -18.997, 20.073], [-4.751, -10.553, 22.381], [-1.189, -14.802, 22.381], [-1.857, -9.946, 22.381], [-7.646, -11.16, 22.381], [2.373, -19.051, 22.381], [1.705, -14.195, 22.381], [-4.083, -15.409, 22.381], [5.268, -18.444, 22.381], [-0.521, -19.658, 22.381], [8.162, -17.837, 22.381], [7.049, -20.568, 22.381], [-2.97, -12.678, 22.381], [-3.638, -7.822, 22.381], [4.155, -21.175, 22.381], [0.592, -16.926, 22.381], [-0.076, -12.071, 22.381], [-5.865, -13.285, 22.381], [3.486, -16.319, 22.381], [-2.302, -17.533, 22.381], [6.381, -15.712, 22.381]]}, "structure_relaxed_by_DFT": {"cell_angstrom": [[-5.12, -6.069, 0.0], [13.582, -12.139, 0.0], [0.0, 0.0, 27.881]], "elements": ["Y", "Y", "Y", "O", "O", "O", "O", "O", "O", "O", "O", "O", "Y", "Y", "Y", "O", "O", "O", "O", "O", "O", "Si", "Si", "Si", "Si", "Si", "Si", "O", "O", "O", "O", "O", "O", "Y", "Y", "Y", "O", "O", "O", "O", "O", "O", "O", "O", "O", "Y", "Y", "Y", "Y", "Y", "Y", "O", "O", "O", "O", "O", "O", "O", "O", "O", "Y", "Y", "Y", "O", "O", "O", "O", "O", "O", "Si", "Si", "Si", "Si", "Si", "Si", "O", "O", "O", "O", "O", "O", "Y", "Y", "Y", "O", "O", "O", "O", "O", "O", "O", "O", "O", "Y", "Y", "Y", "Ti", "Ti", "Ti", "Ti", "Ti", "Ti", "Ti", "Ti", "Ti", "Ti", "Al", "Al", "Al", "Al", "Al", "Al", "Al", "Al", "Al", "Al", "Ti", "Ti", "Ti", "Ti", "Ti", "Ti", "Ti", "Ti", "Ti", "Ti", "Al", "Al", "Al", "Al", "Al", "Al", "Al", "Al", "Al", "Al", "Ti", "Ti", "Ti", "Ti", "Ti", "Ti", "Ti", "Ti", "Ti", "Ti", "Al", "Al", "Al", "Al", "Al", "Al", "Al", "Al", "Al", "Al", "Ti", "Ti", "Ti", "Ti", "Ti", "Ti", "Ti", "Ti", "Ti", "Ti", "Al", "Al", "Al", "Al", "Al", "Al", "Al", "Al", "Al", "Al"], "positions_angstrom": [[-3.881, -7.128, 5.669], [6.88, -13.198, 5.669], [4.06, -7.128, 5.669], [1.814, -6.316, 5.5], [12.575, -12.386, 5.5], [4.635, -12.386, 5.5], [2.164, -2.97, 5.752], [7.805, -15.109, 5.752], [4.985, -9.04, 5.752], [4.792, -5.138, 6.25], [-3.149, -5.138, 6.25], [7.612, -11.208, 6.25], [3.616, -10.495, 6.514], [0.795, -4.426, 6.514], [11.556, -10.495, 6.514], [-0.164, -7.99, 6.462], [10.597, -14.059, 6.462], [7.777, -7.99, 6.462], [2.528, -8.464, 6.711], [-0.293, -2.395, 6.711], [5.348, -14.534, 6.711], [1.278, -7.388, 6.63], [12.039, -13.457, 6.63], [4.098, -13.457, 6.63], [5.435, -5.522, 7.696], [-2.506, -5.522, 7.696], [8.255, -11.592, 7.696], [-2.897, -7.14, 7.769], [7.864, -13.209, 7.769], [5.044, -7.14, 7.769], [1.891, -11.301, 7.824], [-0.93, -5.231, 7.824], [9.832, -11.301, 7.824], [-1.562, -9.077, 7.683], [9.199, -15.147, 7.683], [6.379, -9.077, 7.683], [1.5, -6.542, 8.027], [12.261, -12.612, 8.027], [4.32, -12.612, 8.027], [4.325, -9.806, 8.432], [1.505, -3.737, 8.432], [7.146, -15.876, 8.432], [4.541, -4.798, 8.832], [-3.4, -4.798, 8.832], [7.361, -10.867, 8.832], [3.204, -7.774, 9.018], [0.383, -1.705, 9.018], [6.024, -13.844, 9.018], [3.319, -11.347, 9.646], [0.521, -5.258, 9.656], [11.235, -11.336, 9.634], [-0.888, -8.21, 9.601], [9.901, -14.3, 9.586], [7.056, -8.29, 9.665], [2.258, -9.308, 10.398], [-0.557, -3.232, 10.507], [10.151, -9.362, 10.304], [2.313, -6.357, 10.51], [13.054, -12.507, 10.538], [5.018, -12.642, 10.626], [0.174, -9.968, 10.9], [-2.67, -3.876, 10.761], [8.071, -10.034, 10.986], [1.86, -1.783, 10.894], [7.538, -13.995, 10.865], [4.662, -7.882, 10.864], [6.544, -5.938, 10.874], [-1.325, -5.928, 10.965], [9.385, -12.014, 10.896], [-1.674, -7.54, 10.845], [9.109, -13.631, 10.843], [6.245, -7.569, 10.858], [5.253, -11.862, 12.035], [2.56, -5.656, 11.953], [13.327, -11.691, 11.909], [3.935, -10.88, 12.014], [1.206, -4.707, 11.992], [11.952, -10.788, 11.924], [3.94, -4.97, 12.228], [-3.993, -4.892, 12.068], [6.654, -11.175, 12.177], [3.244, -8.792, 12.356], [0.48, -2.648, 12.392], [5.932, -14.875, 12.221], [-0.849, -8.189, 12.094], [10.048, -14.174, 12.077], [7.043, -8.086, 12.195], [1.444, -9.981, 13.115], [-0.849, -4.552, 14.029], [9.39, -10.137, 13.028], [2.161, -6.853, 13.04], [13.06, -12.752, 13.152], [4.844, -13.03, 13.172], [2.334, -12.147, 13.049], [-0.091, -6.373, 13.017], [10.502, -12.216, 13.046], [-4.617, -10.389, 15.547], [-1.068, -14.884, 15.742], [-1.692, -10.032, 15.444], [-7.356, -11.185, 15.331], [2.58, -18.995, 15.576], [1.944, -14.178, 15.586], [-3.902, -15.67, 14.946], [5.383, -18.418, 15.922], [-0.252, -19.528, 15.135], [8.28, -18.077, 15.124], [6.963, -20.507, 15.637], [-2.876, -12.799, 15.227], [-3.358, -7.846, 15.429], [4.294, -21.202, 15.439], [0.774, -16.87, 15.481], [0.0, -12.255, 15.458], [-5.674, -13.519, 15.688], [3.82, -16.327, 14.845], [-1.997, -17.532, 15.756], [6.632, -15.744, 15.439], [8.466, -19.5, 17.684], [-1.609, -11.65, 17.693], [-7.321, -12.799, 17.78], [5.518, -20.084, 17.903], [2.056, -15.82, 17.723], [1.342, -11.012, 17.749], [-4.472, -12.122, 17.8], [4.917, -15.254, 17.617], [-0.856, -16.37, 17.902], [2.674, -20.62, 17.802], [-6.282, -10.067, 17.728], [-2.805, -14.335, 17.72], [-3.28, -9.443, 17.755], [4.435, -22.833, 17.662], [0.855, -18.549, 17.707], [0.29, -13.69, 17.784], [-5.584, -15.003, 17.777], [3.706, -17.954, 17.863], [3.167, -13.114, 17.788], [6.831, -17.274, 17.782], [-4.966, -8.938, 20.04], [-1.403, -13.187, 20.04], [-2.072, -8.331, 20.04], [5.721, -21.684, 20.04], [2.159, -17.436, 20.04], [1.491, -12.58, 20.04], [-4.298, -13.794, 20.04], [5.053, -16.829, 20.04], [-0.735, -18.042, 20.04], [2.827, -22.291, 20.04], [-6.079, -11.67, 20.04], [-2.517, -15.918, 20.04], [-3.185, -11.063, 20.04], [4.608, -24.415, 20.04], [1.046, -20.167, 20.04], [0.378, -15.311, 20.04], [-0.29, -10.456, 20.04], [3.94, -19.56, 20.04], [3.272, -14.704, 20.04], [6.834, -18.953, 20.04], [-4.75, -10.51, 22.348], [-1.187, -14.758, 22.348], [-1.855, -9.903, 22.348], [-7.644, -11.117, 22.348], [2.375, -19.007, 22.348], [1.707, -14.151, 22.348], [-4.082, -15.365, 22.348], [5.27, -18.4, 22.348], [-0.519, -19.614, 22.348], [8.164, -17.793, 22.348], [7.051, -20.524, 22.348], [-2.968, -12.634, 22.348], [-3.637, -7.778, 22.348], [4.156, -21.131, 22.348], [0.594, -16.882, 22.348], [-0.074, -12.027, 22.348], [-5.863, -13.241, 22.348], [3.488, -16.276, 22.348], [-2.3, -17.489, 22.348], [6.382, -15.669, 22.348]]}, "notes_on_the_results": {"warnings": ["The ceramic's top, from which the height is taken, is at its highest O, and 0.87 Å above the bare face's. Of the atoms in its outer 1 Å, 3 of 12 O have risen by 0.12 to 1.12 Å, 2 of 6 Y have risen by 0.19 to 0.23 Å and 5 of 12 O have sunk by 0.12 to 0.25 Å. The rest have kept their heights within 0.1 Å.", "By PET-MAD's energies of known phases, these two would react, by 0.21 eV an atom. This is their contact before any new phase has grown."]}, "run_times": ["search of a film's placings with PET-MAD (176 atoms): 193 s on 16 vCPUs (Intel Xeon).", "r²SCAN+rVV10 relaxation of a slab, 5 runs (80 to 176 atoms): 53 to 776 s each on 16 vCPUs (Intel Xeon).", "r²SCAN+rVV10 levels of a slab (176 atoms): 97 s on 16 vCPUs (AMD EPYC)."]}